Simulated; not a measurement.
{"formula": "ScSiSe3", "space_group": "R-3", "property": "lattice thermal conductivity", "of": {"temperature_K": 300}, "method": {"name": "the phonons' Boltzmann equation with three-phonon, four-phonon and isotope scattering, and wave-like tunnelling between branches, on forces from r²SCAN+rVV10", "program": "The DFT code, phono3py 4.13 and FourPhonon 1.3, with our own scripts for the force constants", "known_error": "In our test of r²SCAN+rVV10 near 300 K on 14 crystals of layers or chains, and none of molecules, it was typically a factor of 1.4 from the measured value, and mostly too high."}, "notes": ["The crystal is taken as perfectly ordered, and any mixing of its elements on one kind of site, as in a solid solution, would usually lower the conductivity, and greatly if their masses differ widely.", "The conductivity is a mean over directions, for the perfect lattice as it is at 0 K, whether or not that survives to this temperature.", "The force constants were fitted to the forces in 142 randomly displaced supercells, with Born charges found by perturbation theory with r²SCAN.", "Across weak bonds the value is the least sure: in three layered crystals, other random supercells moved it by 11 to 24%, and the ratio of the best direction to the worst by up to 37%.", "The strongest bonds set the cubic forces' share, which says little of a loosely held atom.", "The carriers' medians are weighted by the heat that each mode carries, and that of the free path needn't be the product of the other two. These medians follow whichever modes still carry the heat, so more scattering can raise them.", "The carriers' speed along a direction is only its part that way, and the figures that name no direction are of the mean.", "Branches are counted from the lowest at each wavevector.", "The phonons' mesh has 1,089 wavevectors, and a listed mode's share of the heat is that of all its equivalent wavevectors together. The modes nearest Γ also stand for the longer waves that the mesh misses, so their shares, and those of the lowest frequencies, depend on the mesh.", "Tunnelling between branches is in the conductivity, and is left out of the shares of the heat and of the medians.", "The grains' walls are taken to scatter every phonon. The values by axis within one grain have the bulk crystal's tunnelling.", "Wavevectors q are in the reciprocal axes of the conventional cell.", "The remaining notes are on the crystal's structure and ground state.", "The gap in r²SCAN+rVV10 is typically 20 to 30% too narrow, by our tests."], "values": {"conductivity_W_per_m_K": 7.7, "conductivity_by_axis_W_per_m_K": {"a": 11, "b": 11, "c": 1.7}, "isotopically_pure_conductivity_W_per_m_K": 8.0, "conductivity_in_100_nm_grains_W_per_m_K": 4.3, "conductivity_by_axis_within_one_100_nm_grain_W_per_m_K": {"a": 6.1, "b": 6.1, "c": 0.78}, "frequency_below_which_heat_is_carried_in_100_nm_grains_cm-1": {"50%": 57, "90%": 123}, "percent_of_heat_by_the_lowest_three_branches_in_100_nm_grains": 73, "lattice_thermal_diffusivity_mm2_per_s": 5.0, "isochoric_heat_capacity_MJ_per_m3_K": 1.55, "heat_carriers": {"median_free_path_nm": 77, "median_speed_km_per_s": 2.6, "median_lifetime_ps": 23, "percent_of_heat_capacity_that_carries_half_the_heat": 1.5}, "heat_carriers_along_the_best_direction": {"median_speed_km_per_s": 2.2, "median_lifetime_ps": 22, "percent_of_heat_capacity_that_carries_half_the_heat": 1.0}, "heat_carriers_along_the_worst_direction": {"median_speed_km_per_s": 1.5, "median_lifetime_ps": 54, "percent_of_heat_capacity_that_carries_half_the_heat": 0.12}, "frequency_below_which_heat_is_carried_cm-1": {"50%": 49, "90%": 96}, "percent_of_heat_by_frequency_cm-1": {"0 to 20": 12, "20 to 40": 28, "40 to 60": 26, "60 to 80": 15, "80 to 100": 9, "100 to 120": 3, "120 to 140": 2, "over 140": 4}, "percent_of_heat_by_branch": {"1": 22, "2": 27, "3": 34, "4": 5, "5": 2, "6": 2, "7 to 30": 8}, "modes_that_carry_the_most_heat": [{"branch": 3, "at": "q = (1/11, 0, 0)", "equivalent_wavevectors": 6, "frequency_cm-1": 27, "speed_km_per_s": 4.9, "lifetime_ps": 84, "percent_of_heat": 4.5}, {"branch": 2, "at": "q = (1/11, 0, 0)", "equivalent_wavevectors": 6, "frequency_cm-1": 17, "speed_km_per_s": 3.1, "lifetime_ps": 120, "percent_of_heat": 2.6}, {"branch": 3, "at": "q = (0, 1/11, 1/3)", "equivalent_wavevectors": 6, "frequency_cm-1": 29, "speed_km_per_s": 4.6, "lifetime_ps": 56, "percent_of_heat": 2.4}, {"branch": 3, "at": "q = (1/11, 0, 1/3)", "equivalent_wavevectors": 6, "frequency_cm-1": 29, "speed_km_per_s": 4.6, "lifetime_ps": 55, "percent_of_heat": 2.4}, {"branch": 2, "at": "q = (1/11, 0, 1/3)", "equivalent_wavevectors": 6, "frequency_cm-1": 18, "speed_km_per_s": 3.0, "lifetime_ps": 100, "percent_of_heat": 1.9}, {"branch": 2, "at": "q = (0, 1/11, 1/3)", "equivalent_wavevectors": 6, "frequency_cm-1": 18, "speed_km_per_s": 3.0, "lifetime_ps": 100, "percent_of_heat": 1.9}, {"branch": 1, "at": "q = (0, 1/11, 1/3)", "equivalent_wavevectors": 6, "frequency_cm-1": 17, "speed_km_per_s": 2.2, "lifetime_ps": 110, "percent_of_heat": 1.1}, {"branch": 1, "at": "q = (1/11, 0, 1/3)", "equivalent_wavevectors": 6, "frequency_cm-1": 17, "speed_km_per_s": 2.2, "lifetime_ps": 110, "percent_of_heat": 1.1}], "heat_capacity_weighted_anharmonic_linewidth_percent_of_frequency": 0.93, "cubic_forces_at_classical_thermal_displacements_percent_of_harmonic": 17, "four_phonon_percent_of_heat_carrying_phonons_scattering": 5, "tunnelling_percent_of_conductivity": 2}, "structure": {"cell": {"a": 6.492, "c": 19.977}, "sites": [["Sc", "6c", 0, 0, 0.1664], ["Si", "6c", 0, 0, 0.4437], ["Se", "18f", -0.0004, 0.34, 0.5857]], "relaxed_in": "r²SCAN+rVV10", "starting_structure": "a guess, made by putting other elements into another crystal's structure, and relaxing or resizing it with learned potentials"}, "ground_state": {"method": "r²SCAN+rVV10", "program": "dft", "energy_above_hull_meV_per_atom": 0, "magnetic_order": "none"}, "notes_on_the_results": {"notes": ["The conductivity would be 5% higher without four-phonon scattering, and 6% lower in the relaxation-time approximation.", "Our own correction for the longest sound waves, which phono3py's mesh samples poorly, gives 8% of the conductivity.", "By the fitted force constants, the lowest optical mode at Γ is 80 cm⁻¹, with 73% of its kinetic energy on Se and 27% on Sc; and the lowest mode of the waves that double the cell, at q = (0, 0, 3/2), is 24 cm⁻¹, moving the atoms mostly perpendicular to c, with 76% of its kinetic energy on Se and 15% on Sc. Under 40 cm⁻¹ the fit can be off by tens of cm⁻¹, and can hide a weak instability.", "A separate calculation of its harmonic spectrum, by frozen waves, found no imaginary mode at its own wavevectors."]}, "run_times": {"this_property": ["Drawing of randomly displaced supercells: 1 s on 4 vCPUs (Intel Xeon).", "r²SCAN+rVV10 single point, 146 runs: from 8 s (30 atoms, 12 k-points) to 31 s (50 atoms, 12 k-points) on 16 vCPUs (AMD EPYC), summing to 37 min.", "r²SCAN DFPT permittivity and Born charges with their ground state (10 atoms, 81 k-points, further k-points of its own for the field's response): 30 s on 16 vCPUs (AMD EPYC).", "phono3py and FourPhonon, phonon Boltzmann transport with three-phonon scattering and randomly sampled four-phonon processes, after a fit of force constants to given forces (10 atoms, 1,089 three-phonon q-points): 4.3 min on 16 vCPUs (AMD EPYC).", "Together these used 11 vCPU-hours."]}}